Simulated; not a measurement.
{"formula": "Y2Ni3GaSn4", "space_group": "P-4m2", "property": "optical response and colour of a metal", "method": {"name": "r²SCAN", "program": "dft", "known_error": "In our tests on 21 metals, its reflectance near 633 nm missed the measured one by 4 percentage points in the median, but by 19 to 28 in copper, TiN and AuAl₂, and in an earlier test by 38 in VN."}, "notes": ["The spectrum is that of independent particles, without local fields or spin–orbit coupling. The free electrons' damping isn't calculated, but taken as 0.1 eV. The transitions between bands are smeared by 0.1 eV, and their lifetimes, which would smooth peaks and dips, are left out.", "A reflectance is a flat surface's at normal incidence, and the colour is that of its mirror reflection in daylight. They and ε are means over polarisations. The film is free-standing and has that mean ε, and the sunlight is AM1.5G. The sphere is far smaller than the wavelength, and a value for a range is a mean over photon energy.", "The lowest plasmon is taken as the first energy at which ε₁ rises through zero with an ε₂ under 2, or under 5 if that zero is sharp. The strongest peak of energy loss can lie far higher. Over 8 eV ε₁ often grazes zero, so the plasmon can be many eV wide, and another zero could have counted. Its energy hasn't been tested against measurement."], "structure": {"cell": {"a": 4.221, "c": 11.06}, "sites": [["Y", "2g", 0, 0.5, 0.257], ["Ni", "1a", 0, 0, 0], ["Ni", "2g", 0, 0.5, 0.6328], ["Ga", "1b", 0.5, 0.5, 0], ["Sn", "1c", 0.5, 0.5, 0.5], ["Sn", "1d", 0, 0, 0.5], ["Sn", "2g", 0, 0.5, 0.8544]], "relaxed_in": "r²SCAN", "starting_structure": "a guess, made by putting other elements into a known structure and scaling its cell"}, "values": {"unscreened_plasma_energy_of_free_electrons_eV": 4.0, "least_unscreened_plasma_energy_over_polarisations_eV": 2.8, "polarisation_of_plasmon_and_onset": "across c", "lowest_plasmon_eV": 14.49, "interband_onset_eV": null, "reflectance_percent": {"450 nm": 46, "550 nm": 49, "633 nm": 54, "650 nm": 55}, "permittivity_at_633_nm": {"ε1": 0.81, "ε2": 20}, "interband_ε2": {"0.5 eV": 43, "0.75 eV": 27, "1 eV": 20, "1.25 eV": 18, "1.5 eV": 20, "2 eV": 20, "3 eV": 15, "5 eV": 9.8}, "colour_CIELAB": {"L*": 76, "a*": 2, "b*": 4, "C*": 4}, "sunlight_absorbed_by_an_opaque_piece_percent": 47, "daylight_through_a_10_nm_film_percent": 26, "width_of_hyperbolic_range_eV": 0.0, "absorption_of_a_small_sphere_in_water_um2_per_um3": {"400 to 700 nm": 14, "700 to 1350 nm": 5.8}, "mean_interband_ε2_from_800_to_2500_nm": 24}, "ground_state": {"method": "r²SCAN", "program": "dft", "energy_above_hull_meV_per_atom": 106, "magnetic_order": "none"}, "notes_on_the_results": {"notes": ["The free electrons' plasma energy is 4.00 eV (4.5 across c and 2.8 along c). The plasmon is given for light polarised across c, where the crystal conducts best. That polarisation's ε₁ first rises through zero at 1.21 eV, but with an ε₂ of 19 that is too damped to count as a plasmon. The lowest zero that is sharp, or has little loss, is the plasmon at 14.49 eV.", "Up to 8 eV, the mean ε₂ of the transitions between bands has a local peak of 25 at 1.8 eV. For light polarised across c, the ε₂ of the transitions between bands is already over 1 at 0.3 eV, the lowest energy that is looked at, so no onset is given. A clear window, in which it stays under 1 just above the plasmon, is looked for only where the plasmon lies under 5 eV.", "At 633 nm, by axis, ε is −1.8 + 20i across c and 6.0 + 21i along c. Depending on the polarisation, it reflects 56% across c and 51% along c, a contrast of 5 points.", "The absorption of a small sphere of it in water has no strong, clear peak between 0.5 and 5 eV, but rises to 55 μm² per μm³ by 5 eV. The sphere's plasmon needs ε₁ near −3.5 and a small ε₂.", "From 1.84 eV to 2.15 eV, ε₁ is negative for one polarisation and positive for another, and that is the widest of several such stretches. But to count as hyperbolic it has to be larger in size than ε₂ in both, and no such range is 0.05 eV wide. Within that stretch it comes nearest at 1.96 eV, where ε is −1.8 + 20i across c and 6.0 + 21i along c."]}, "run_times": {"this_property": ["r²SCAN single point with independent-particle optics (10 atoms, 300 k-points, 75-point k-mesh for the optics, 156 bands, k·p interpolation between the k-points): 92 s on 4 vCPUs (AMD EPYC)."]}}